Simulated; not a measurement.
{"material": "amorphous Ge₄₅Si₁₈Se₃₇", "family": "selector and phase-change alloys", "design": {"base": "Ge", "second": "Se", "second_percent": 37, "third": "Si", "third_percent": 18, "fourth": null, "fourth_percent": 0}, "nominal_atomic_percent": {"Ge": 45.0, "Se": 37.0, "Si": 18.0}, "method": "One cell of this glass, which learned potentials quenched from the melt and DFT then relaxed. One cell's values scatter about the glass's. The melts were cooled under a load, which was chosen to bring six trial glasses near their measured densities. So fast a quench leaves more disorder than a real glass has, and the composition may really crystallise or unmix. VASP then calculated the cells in r²SCAN+rVV10 at one k-point, without spin. A cell counts as relaxed if no force is over 0.15 eV/Å. A learned potential proposes how the ions follow a strain or a field, and directions in which it slides are pinned. That can leave one cell's modulus a fifth too high. The moduli are Voigt's averages, an upper bound. Neighbours are counted within 0.4 Å of the sum of their covalent radii but not across four-membered rings, and their means are over the atoms. The mean bond length averages each kind of bond's median. The formation energy is from the elements' crystals and molecules, whose runs had their own cutoff and k-meshes, with no correction. The electrons' responses are plain r²SCAN's. The spectrum is of independent electrons on a finer mesh, with the empty bands raised by HSE06's shift. Tauc's line is fitted where α is 100,000 to 400,000 per cm. The index is at 1550 nm, from that spectrum alone. The index leaves out the defects' absorption, below the Tauc gap or under 0.25 eV in r²SCAN. A nearly gapless cell's index can be a fifth from the others'.", "check_against_measurements": {"summary": "Against measurements on chalcogenide films and glasses, this method's mean error, and its root-mean-square error in a change, were: density 3% low and 4% (32 cases, and 1 with no value); Young's modulus 14% low and 20% (32 cases); index 7% high and 11% (18 cases); dielectric constant κ 4% high and 24% (8 cases, and 2 with no value); Tauc gap 22% low and 29% (27 cases). Over amorphous materials of all sorts, they were 1% high and 2% for 50 bond lengths, and 1% high and 13% for 53 coordination numbers. Between like materials the Tauc gap did no better than predicting no change. There were too few cases to judge dielectric constant κ. No formation energy or thermal conductivity was compared.", "properties": {"density": {"bar": "met", "least_change_taken_as_resolved": "10%"}, "Young's modulus": {"bar": "missed, with an error in a change of 20%, against a bar of 13% and 44% for predicting no change", "least_change_taken_as_resolved": "22%"}, "refractive index": {"bar": "missed, with an error in a change of 11%, against a bar of 3.5% and 22% for predicting no change", "least_change_taken_as_resolved": "13%"}, "mean bond length": {"bar": "missed, with an error in a change of 2.7% among films, against a bar of 2% and 22% for predicting no change", "least_change_taken_as_resolved": "4%"}, "mean coordination number": {"bar": "missed, with an error in a change of 13% (15% among films), against a bar of 10% and 69% for predicting no change", "least_change_taken_as_resolved": "17%"}}, "failed": {"Tauc gap, between like materials": "an error in a change of 29%, against a bar of 9% and 24% for predicting no change"}}, "doubts": ["Its gap in r²SCAN is under 0.25 eV on the spectrum's finer mesh, and defect levels often inflate such a cell's ε∞, which here is 10.9."], "atoms_in_the_cell": {"Ge": 45, "Se": 37, "Si": 18}, "density_g_per_cm3": 4.283, "youngs_modulus_gpa": 46.808, "mean_coordination": 3.24, "mean_bond_length_angstrom": 2.415, "formation_energy_ev_per_atom": -0.084, "static_dielectric_constant": 14.4, "refractive_index": 3.429, "tauc_gap_ev": 1.01, "bulk_modulus_gpa": 29.433, "shear_modulus_gpa": 18.952, "electronic_dielectric_constant": 10.942, "hse06_gap_between_levels_at_gamma_ev": 0.722, "failures": [], "structure_from_the_learned_potential": {"cubic_cell_side_angstrom": 13.806, "positions_angstrom": {"Ge": [[0.506, 1.287, 12.885], [9.43, 6.452, 0.735], [5.875, 6.218, 9.341], [8.234, 9.838, 8.493], [8.041, 7.21, 8.678], [10.428, 11.984, 5.639], [5.249, 3.947, 8.253], [5.968, 8.639, 0.988], [8.604, 5.517, 6.906], [11.496, 5.868, 9.706], [9.122, 5.897, 10.493], [12.239, 1.703, 7.162], [5.265, 12.978, 4.344], [7.357, 7.86, 3.924], [5.235, 10.703, 13.676], [4.625, 0.884, 13.376], [7.742, 3.418, 7.913], [9.879, 2.853, 2.431], [9.75, 12.089, 0.284], [7.638, 3.403, 12.349], [7.388, 13.62, 3.112], [6.543, 3.656, 4.232], [8.939, 2.061, 0.188], [11.492, 8.368, 12.1], [4.757, 2.624, 5.812], [1.853, 9.378, 10.301], [9.518, 10.417, 2.018], [8.275, 8.403, 1.703], [4.011, 3.168, 10.313], [8.752, 3.496, 10.14], [8.068, 5.61, 4.484], [13.547, 4.375, 9.731], [5.233, 3.069, 12.477], [5.065, 7.409, 3.001], [4.724, 7.368, 11.227], [8.287, 1.905, 4.027], [10.242, 0.142, 7.205], [1.908, 4.481, 11.082], [4.731, 4.833, 0.404], [2.613, 3.903, 1.279], [5.945, 6.761, 13.23], [4.174, 9.819, 11.528], [8.32, 1.503, 6.43], [6.307, 12.901, 13.192], [8.665, 11.674, 3.94]], "Se": [[1.374, 0.585, 1.385], [11.624, 9.369, 2.351], [3.716, 8.914, 4.361], [1.066, 7.086, 2.262], [11.702, 6.083, 3.551], [3.221, 0.943, 9.842], [4.045, 11.729, 1.732], [11.92, 12.895, 0.839], [0.938, 10.682, 1.908], [0.721, 4.59, 7.554], [6.442, 10.203, 6.831], [11.642, 6.495, 13.527], [10.064, 9.638, 6.395], [13.528, 11.051, 8.011], [12.191, 2.288, 2.883], [11.138, 5.66, 7.181], [5.996, 3.326, 1.869], [0.612, 0.859, 6.701], [5.835, 10.784, 10.03], [12.45, 8.022, 9.928], [6.045, 0.531, 6.451], [12.503, 12.246, 4.543], [7.579, 13.804, 9.64], [3.054, 9.147, 8.189], [11.042, 1.909, 12.798], [4.551, 6.053, 7.352], [3.631, 1.087, 3.878], [1.925, 12.171, 12.3], [10.995, 11.972, 10.354], [2.627, 5.326, 4.833], [13.008, 10.078, 12.599], [9.192, 9.048, 11.877], [2.175, 11.673, 5.584], [2.356, 6.836, 11.533], [12.696, 2.031, 9.649], [0.947, 3.818, 13.3], [0.304, 8.318, 5.654]], "Si": [[1.991, 7.508, 4.322], [10.517, 1.96, 10.587], [0.166, 12.48, 6.257], [3.635, 1.708, 1.637], [2.682, 0.576, 12.048], [8.065, 5.731, 12.719], [8.063, 13.67, 0.796], [9.863, 13.775, 9.556], [7.262, 12.159, 11.175], [2.072, 12.259, 0.772], [12.925, 4.188, 3.937], [9.389, 11.322, 11.845], [1.269, 4.927, 3.038], [9.745, 5.199, 2.79], [12.693, 10.765, 0.966], [7.974, 9.775, 5.255], [1.399, 9.931, 6.871], [12.665, 3.995, 6.363]]}}, "structure_relaxed_by_dft": {"cubic_cell_side_angstrom": 13.744, "positions_angstrom": {"Ge": [[0.519, 1.428, 12.529], [9.345, 6.433, 0.758], [6.023, 6.033, 9.54], [8.228, 9.872, 8.531], [8.033, 7.26, 8.691], [10.426, 11.981, 5.607], [5.267, 3.689, 7.822], [5.875, 8.579, 1.038], [8.57, 5.461, 6.985], [11.478, 5.813, 9.719], [9.071, 5.837, 10.468], [12.188, 1.762, 7.091], [5.221, 12.855, 4.282], [7.317, 7.835, 3.998], [5.187, 10.629, 13.597], [4.55, 0.854, 13.244], [7.745, 3.339, 7.987], [9.816, 2.828, 2.465], [9.68, 12.016, 0.29], [7.646, 3.359, 12.368], [7.315, 13.585, 3.117], [6.383, 3.622, 4.285], [8.951, 2.011, 0.216], [11.411, 8.291, 12.077], [4.526, 2.422, 5.749], [1.779, 9.362, 10.345], [9.443, 10.384, 2.058], [8.183, 8.373, 1.747], [4.172, 3.195, 10.118], [8.78, 3.42, 10.177], [7.992, 5.558, 4.561], [13.576, 4.393, 9.654], [5.25, 3.03, 12.384], [5.033, 7.318, 3.097], [4.751, 7.419, 11.144], [8.194, 1.924, 4.055], [10.231, 0.172, 7.173], [2.046, 4.53, 10.926], [4.731, 4.746, 0.39], [2.612, 3.832, 1.244], [5.852, 6.731, 13.184], [4.109, 9.803, 11.478], [8.266, 1.49, 6.437], [6.252, 12.838, 13.132], [8.608, 11.662, 3.988]], "Se": [[1.167, 0.616, 1.134], [11.541, 9.307, 2.434], [3.701, 8.937, 4.369], [1.089, 7.038, 2.255], [11.677, 6.052, 3.423], [3.343, 0.932, 9.648], [3.96, 11.757, 1.64], [11.842, 12.818, 0.879], [0.955, 10.657, 1.858], [0.766, 4.589, 7.457], [6.389, 10.119, 6.886], [11.569, 6.406, 13.486], [10.054, 9.676, 6.468], [13.457, 11.123, 7.968], [12.126, 2.244, 2.907], [11.116, 5.701, 7.156], [6.022, 3.3, 1.865], [0.647, 0.962, 6.614], [5.656, 10.873, 9.936], [12.386, 8.016, 9.9], [5.96, 0.442, 6.428], [12.492, 12.236, 4.486], [7.613, 0.02, 9.591], [2.964, 9.068, 8.218], [11.104, 1.826, 12.808], [4.883, 5.995, 7.391], [3.388, 0.783, 3.63], [1.819, 12.153, 12.067], [10.97, 11.864, 10.362], [2.678, 5.355, 4.846], [12.905, 10.009, 12.602], [9.087, 8.964, 11.898], [2.221, 11.639, 5.579], [2.375, 6.87, 11.506], [12.725, 2.011, 9.581], [0.977, 3.901, 13.131], [0.254, 8.353, 5.605]], "Si": [[1.979, 7.531, 4.334], [10.59, 1.929, 10.589], [0.217, 12.511, 6.2], [3.391, 1.534, 1.5], [2.688, 0.586, 11.804], [7.99, 5.704, 12.683], [7.996, 13.601, 0.811], [9.898, 13.693, 9.53], [7.185, 12.114, 11.101], [1.996, 12.208, 0.613], [12.876, 4.167, 3.906], [9.297, 11.235, 11.793], [1.318, 4.897, 3.06], [9.645, 5.164, 2.83], [12.6, 10.687, 1.024], [7.951, 9.736, 5.32], [1.375, 9.926, 6.873], [12.599, 4.049, 6.321]]}}, "run_times": ["melt and quench on a learned NEP in LAMMPS, and an anneal on PET-MAD-S 1.6, 6 runs (100 atoms): 1,246 to 1,340 s each on 4 vCPUs (AMD EPYC).", "r²SCAN+rVV10 relaxation in VASP, 6 runs (100 atoms): 429 to 1,111 s each on 16 vCPUs (AMD EPYC, Intel Xeon).", "r²SCAN response to a field in VASP, 3 runs (100 atoms): 1,269 to 6,299 s each on 16 vCPUs (AMD EPYC, Intel Xeon).", "r²SCAN+rVV10 force constants in VASP, 3 runs (100 atoms): 396 to 1,523 s each on 16 vCPUs (AMD EPYC).", "r²SCAN+rVV10 elastic constants in VASP, 6 runs (100 atoms): 600 to 1,038 s each on 16 vCPUs (AMD EPYC, Intel Xeon).", "HSE06 levels in VASP, 4 runs (100 atoms): 133 to 165 s each on 16 vCPUs (AMD EPYC).", "r²SCAN optical spectrum in VASP, 4 runs (100 atoms): 392 to 653 s each on 16 vCPUs (AMD EPYC, Intel Xeon).", "r²SCAN response to a field in VASP, with no result: 124 s on 16 vCPUs (AMD EPYC)."]}